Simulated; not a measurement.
{"formula": "C5H8N2S", "space_group": "Cmcm", "property": "lattice thermal conductivity", "of": {"temperature_K": 600}, "method": {"name": "the phonons' Boltzmann equation by relaxation times, with three-phonon and isotope scattering, and wave-like tunnelling between branches, on forces from r²SCAN+rVV10", "program": "The DFT code and phono3py 4.13, with our own scripts for the force constants", "known_error": "In our tests near 300 K, some in PBEsol, crystals that were too anharmonic for this method or had imaginary modes came out at 0.3 to 4 times the measured value."}, "notes": ["Hydrogen's zero-point motion is large, and its effect on the force constants is left out. An element's sites are numbered in the order in which the structure lists them.", "Wavevectors q are in the reciprocal axes of the conventional cell.", "The remaining notes are on the crystal's structure and ground state.", "In a crystal of molecules, the gap in r²SCAN+rVV10 was typically 35 to 45% narrower than by G₀W₀ in our tests."], "caution": "Some of these results are doubtful; see the notes after them.", "structure": {"cell": {"a": 8.393, "b": 10.968, "c": 6.549}, "sites": [["C", "4c", 0, 0.1231, 0.25], ["C", "8g", 0.0807, 0.9277, 0.25], ["C", "8g", 0.2074, 0.5891, 0.25], ["H", "8g", 0.1323, 0.5083, 0.25], ["H", "8g", 0.1665, 0.8546, 0.25], ["H", "16h", 0.1825, 0.3564, 0.6138], ["N", "8g", 0.1289, 0.0481, 0.25], ["S", "4c", 0, 0.2767, 0.25]], "relaxed_in": "r²SCAN+rVV10", "starting_structure": "a measured one from the Crystallography Open Database"}, "values": {"conductivity_W_per_m_K": null}, "ground_state": {"method": "r²SCAN+rVV10", "program": "dft", "energy_above_hull_meV_per_atom": 170, "magnetic_order": "none"}, "notes_on_the_results": {"notes": ["The conductivity isn't settled, since the fitted force constants give imaginary phonons, among them one of 26i cm⁻¹ at Γ, moving the atoms mostly along c, with 57% of its kinetic energy on C (53% on C3), 31% on H (19% on H1 and 11% on H3) and 11% on N, so the crystal may be unstable at 0 K in this method, though the error from the fit or the k-points can be as large in a soft mode.", "With the imaginary modes simply left out, phono3py gives 4.6 W/(m K) at 600 K, as a mean over directions, with principal values from 2.6 to 5.6. That is by relaxation times and tunnelling, and without four-phonon scattering. It may be far off, and counts as no value. In our test in DFT, five real crystals with modes of up to 110i cm⁻¹ came out at 0.3 to 1.9 times their measured conductivities.", "Its harmonic spectrum, by frozen waves, leaves it unsettled whether any mode is imaginary. The lowest came out at 31i cm⁻¹ at q = (0, 2/3, 0).", "The remaining notes are on the crystal's structure and ground state.", "Its volume ends 7% smaller than in the measured structure from which it began. The calculation leaves out thermal and zero-point expansion."]}, "run_times": {"this_property": ["Drawing of randomly displaced supercells: 3 s on 4 vCPUs (AMD EPYC).", "r²SCAN+rVV10 single point, 50 runs: from 3 s (96 atoms, 4 k-points) to 25 s (160 atoms, 2×2×2 k-mesh) on 16 vCPUs, summing to 11 min.", "r²SCAN DFPT permittivity and Born charges with their ground state (32 atoms, 36 k-points, further k-points of its own for the field's response): 6 s on 16 vCPUs (AMD EPYC).", "phono3py, harmonic phonons, after a fit of force constants to given forces (32 atoms, 150 q-points): 92 s on 16 vCPUs (AMD EPYC).", "phono3py, phonon Boltzmann transport by relaxation times with three-phonon scattering, after a fit of force constants to given forces (32 atoms, 150 q-points): 3.4 min on 16 vCPUs (AMD EPYC).", "Together these used 4.2 vCPU-hours."]}}